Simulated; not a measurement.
{"formula": "VP2S6", "space_group": "P1", "property": "relaxed structure and formation energy", "method": {"name": "r²SCAN+rVV10", "program": "dft", "known_error": "On layered crystals in our tests, it missed measured formation enthalpies by 0.08 eV per atom and volumes by 1.9% on average. Its competing phases and elements may have used any of our builds. Put on one zero, their energies agreed within 0.13 meV per atom in nine of ten, but about one magnetic run in fifty ended in another state."}, "notes": ["A learned potential took the relaxation's first steps, and DFT finished it. No distortion of lower symmetry was looked for, except any that an order of spins or orbitals brings, so the crystal may be unstable against one.", "The hull is built from a list of measured and predicted phases of these elements, in the same method. Most of those were relaxed by a learned potential and then loosely by DFT, which in a few left the potential's cell as it was.", "In our tests the cohesive energies of 22 transition metals missed by 0.4 eV per atom on average, and a compound carries its elements' errors in proportion.", "A label such as P1 counts that element's sites, in the structure's order.", "The formation energy is relative to bcc V, black P (measured enthalpies usually start from red P or else from white P, which lies higher) and orthorhombic S₈.", "Without a U, the gap in r²SCAN+rVV10 of a compound with moments on an open d shell can be several times too narrow.", "r²SCAN+rVV10 can choose the wrong magnetic order, or give one to a crystal that really has none."], "caution": "Some of these results are doubtful; see the notes after them.", "values": {"formation_energy_eV_per_atom": -0.498, "energy_above_hull_meV_per_atom": 35, "cohesive_energy_eV_per_atom": 3.89, "band_gap_eV": 0.38, "gap_is_direct": false, "least_direct_gap_eV": 0.43, "density_g_per_cm3": 2.66, "volume_Å3_per_atom": 21.2, "magnetic_order": "ferromagnetic", "kind_of_order_is_decided_in_this_method": false, "net_moment_μB_per_formula_unit": 1.0, "dimensions_of_bonding": 2, "is_polar": true, "nearest_neighbours_Å": {"P–S": 2.01, "V–S": 2.34}, "neighbours": {"V": "6 S at 2.34 to 2.50 Å [VS₆ octahedron, angles 80 to 103°]", "P1 and P2": "3 S at 2.01 to 2.05 Å and 1 P at 2.16 Å", "S1, S2, S3, S4, S5 and S6": "1 P at 2.01 to 2.05 Å and 1 V at 2.34 to 2.50 Å (P–S–V 105 to 110°)"}, "lowest_mixture_of_other_formulas": [{"formula": "V2P4S13", "space_group": "P-1", "share_of_atoms": 0.754, "formation_energy_eV_per_atom": -0.515, "structure_is_from": "the Materials Project"}, {"formula": "VPS3", "space_group": "C2/m", "share_of_atoms": 0.159, "formation_energy_eV_per_atom": -0.792, "structure_is_from": "the Materials Project"}, {"formula": "P4S7", "space_group": "P2_1/c", "share_of_atoms": 0.087, "formation_energy_eV_per_atom": -0.223, "structure_is_from": "the Materials Project"}], "energy_above_that_mixture_meV_per_atom": 35}, "structure": {"cell": {"a": 5.891, "b": 5.93, "c": 7.114, "alpha": 66.01, "beta": 66.42, "gamma": 60.23}, "sites": [["V", "1a", 0, 0, 0], ["P", "1a", 0.6257, 0.5886, 0.1708], ["P", "1a", 0.7286, 0.7024, 0.8281], ["S", "1a", 0.0743, 0.3784, 0.7511], ["S", "1a", 0.2483, 0.8756, 0.2486], ["S", "1a", 0.4088, 0.7568, 0.7513], ["S", "1a", 0.6279, 0.2146, 0.2486], ["S", "1a", 0.7944, 0.0403, 0.7505], ["S", "1a", 0.9165, 0.5908, 0.2485]], "relaxed_in": "r²SCAN+rVV10", "before_relaxation": {"source": "a calculated one from the Alexandria database", "space_group": "R3", "cell": {"a": 6.046, "c": 21.213}, "sites": [["V", "3a", 0, 0, 0], ["P", "3a", 0, 0, 0.2824], ["P", "3a", 0, 0, 0.3843], ["S", "9b", 0.0187, 0.3909, 0.7426], ["S", "9b", 0.0188, 0.6277, 0.5907]]}}, "notes_on_the_results": {"notes": ["Opposed spins lay about as low or lower in the rougher runs, and that order may not have been relaxed in the structure by which parallel spins then gained, so the kind of order isn't decided.", "The crystal's relaxation began in space group R3 with 9 atoms in the primitive cell, and didn't keep that symmetry.", "Through its 6 S, V shares corners with 6 P. Through its 3 S, each P shares corners with 3 V.", "The strongest bonds, judged by their lengths, form layers, and the shortest contact between those is S–S at 3.62 Å.", "No other structure of this formula was found to lie lower.", "The band gap is indirect, from a point near k = (0.58, 0.43, 0.03) to a point near k = (0.55, 0.24, 0.26). Both edges of the gap belong to the majority spin. The least direct gap within one spin lies at a point near k = (0.61, 0.25, 0.23). Here k is in the reciprocal axes of the conventional cell."]}, "run_times": {"relaxation_and_ground_state": ["The learned potential PET-OMat, first guess at the structure, which DFT may not use (9 atoms): 16 s on 4 vCPUs (AMD EPYC).", "r²SCAN+rVV10 single point, 6 runs (9 atoms): from 7 s (81 k-points, light settings) to 16 s (50 k-points, spin-polarised) on 4 vCPUs (AMD EPYC), summing to 76 s.", "r²SCAN+rVV10 single point, 12 runs (spin-polarised): from 9 s (18 atoms, 49 k-points, light settings) to 50 s (36 atoms, 32 k-points, light settings) on 16 vCPUs (AMD EPYC), summing to 3.5 min.", "r²SCAN+rVV10 relaxation, 10 runs (spin-polarised): from 8 s (9 atoms, 100 k-points, 2 steps) to 4.8 min (36 atoms, 24 k-points, 16 steps) on 16 vCPUs (AMD EPYC), summing to 13 min.", "r²SCAN+rVV10 single point with band energies, 3 runs (9 atoms, 240 k-points, spin-polarised): from 22 s (bands at 15 k-points) to 38 s (bands at 376 k-points) on 16 vCPUs (AMD EPYC), summing to 83 s.", "Together these used 4.8 vCPU-hours."]}}